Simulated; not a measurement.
{"formula": "CaLa2YS4", "space_group": "P2/m", "property": "relaxed structure and formation energy", "method": {"name": "r²SCAN", "program": "dft", "known_error": "On compounds other than oxides and halides in our tests, it missed measured formation enthalpies by 0.06 eV per atom and volumes by 1.6% on average. Its competing phases and elements may have used any of our builds. Put on one zero, their energies agreed within 0.13 meV per atom in nine of ten, but about one magnetic run in fifty ended in another state."}, "notes": ["A learned potential took the relaxation's first steps, and DFT finished it. No distortion of lower symmetry was looked for, except any that an order of spins or orbitals brings, so the crystal may be unstable against one.", "The hull is built from a list of measured and predicted phases of these elements, in the same method. Most of those were relaxed by a learned potential and then loosely by DFT, which in a few left the potential's cell as it was.", "In our tests the cohesive energies of 22 transition metals missed by 0.4 eV per atom on average, and a compound carries its elements' errors in proportion.", "The states at the Fermi level are averaged over about 0.1 eV.", "A label such as La1 counts that element's sites, in the structure's order.", "Our list of phases has no other structure of this formula, so none was compared."], "structure": {"cell": {"a": 7.001, "b": 4.036, "c": 7.096, "beta": 109.12}, "sites": [["Ca", "1a", 0, 0, 0], ["La", "1f", 0, 0.5, 0.5], ["La", "1g", 0.5, 0, 0.5], ["Y", "1e", 0.5, 0.5, 0], ["S", "2m", 0.2585, 0, 0.7697], ["S", "2n", 0.2471, 0.5, 0.2325]], "relaxed_in": "r²SCAN", "before_relaxation": {"source": "a calculated one from the Alexandria database", "space_group": "P2/m", "cell": {"a": 7.016, "b": 4.034, "c": 7.088, "beta": 109.04}, "sites": [["Ca", "1a", 0, 0, 0], ["La", "1f", 0, 0.5, 0.5], ["La", "1g", 0.5, 0, 0.5], ["Y", "1e", 0.5, 0.5, 0], ["S", "2m", 0.2576, 0, 0.768], ["S", "2n", 0.2473, 0.5, 0.2343]]}}, "values": {"formation_energy_eV_per_atom": -2.371, "energy_above_hull_meV_per_atom": 30, "cohesive_energy_eV_per_atom": 5.61, "band_gap_eV": 0.0, "states_at_fermi_level_per_eV_per_atom": 0.43, "unenhanced_sommerfeld_coefficient_mJ_per_K2_per_mol_of_atoms": 1.01, "density_g_per_cm3": 4.69, "volume_Å3_per_atom": 23.68, "magnetic_order": "none", "dimensions_of_bonding": 3, "is_polar": false, "nearest_neighbours_Å": {"Y–S": 2.79, "Ca–S": 2.81, "La–S": 2.93}, "neighbours": {"Ca": "6 S at 2.81 Å [CaS₆ octahedron]", "La1": "6 S at 2.96 Å [LaS₆ octahedron, angles 86 to 94°]", "La2": "6 S (4 at 2.93 and 2 at 2.94 Å) [LaS₆ octahedron, angles 86 to 94°]", "Y": "6 S at 2.79 Å [YS₆ octahedron]", "S1": "2 Y at 2.79 Å, 1 Ca at 2.81 Å and 3 La (1 at 2.94 and 2 at 2.96 Å)", "S2": "1 Y at 2.79 Å, 2 Ca at 2.81 Å and 3 La (2 at 2.93 and 1 at 2.96 Å)"}, "lowest_mixture_of_other_formulas": [{"formula": "LaYS2", "space_group": "R-3m", "share_of_atoms": 0.5, "formation_energy_eV_per_atom": -2.354, "structure_is_by_analogy": true}, {"formula": "CaS", "space_group": "Fm-3m", "share_of_atoms": 0.25, "formation_energy_eV_per_atom": -2.461, "structure_is_from": "the Materials Project"}, {"formula": "LaS", "space_group": "Fm-3m", "share_of_atoms": 0.25, "formation_energy_eV_per_atom": -2.435, "structure_is_from": "the Materials Project"}], "energy_above_that_mixture_meV_per_atom": 30}, "notes_on_the_results": {"notes": ["Through its 6 S, Ca shares edges with 2 Ca, 6 La and 4 Y, and corners with 6 La. Through its 6 S, La1 shares edges with 4 Ca, 6 La and 2 Y, and corners with 6 Y. Through its 6 S, La2 shares edges with 2 Ca, 6 La and 4 Y, and corners with 6 Ca. Through its 6 S, Y shares edges with 4 Ca, 6 La and 2 Y, and corners with 6 La.", "The formation energy is relative to fcc Ca, double hcp La, hcp Y (ferromagnetic in r²SCAN, unlike the real metal; the moments lower that metal by about 40 meV per Y atom) and orthorhombic S₈.", "No lower state came from starting with parallel or opposed spins."]}, "run_times": {"relaxation_and_ground_state": ["The learned potential PET-MAD, first guess at the structure, which DFT may not use (8 atoms): 12 s on 4 vCPUs (AMD EPYC).", "r²SCAN single point, 9 runs (8 atoms): from 8 s (54 k-points, spin-polarised) to 23 s (168 k-points, spin-polarised, light settings) on 4 vCPUs (AMD EPYC), summing to 2.3 min.", "r²SCAN single point, 5 runs: from 9 s (8 atoms, 432 k-points) to 18 s (16 atoms, 108 k-points, spin-polarised, light settings) on 16 vCPUs (AMD EPYC), summing to 71 s.", "r²SCAN relaxation, 2 runs (8 atoms, 4 steps): 11 s (224 k-points) and 14 s (432 k-points) on 16 vCPUs (AMD EPYC).", "r²SCAN single point with band energies (8 atoms, 240 k-points, bands at 298 k-points): 12 s on 16 vCPUs (AMD EPYC).", "Together these used 39 vCPU-minutes."]}}